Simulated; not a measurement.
{"formula": "Ca2InNbO6", "space_group": "P2_1/c", "property": "the electronic and static permittivities, Born charges and optical vibrations at Γ", "method": {"name": "a repeat of the dielectric response, starting from the crystal as relaxed in r²SCAN", "program": "VASP 6.6.1", "run_in": "r²SCAN", "the_first_calculation_was_run_in": "r²SCAN", "as_run": ["VASP calculated the response to a field from finite fields, and the vibrations at Γ from displacements in r²SCAN, for the crystal as our DFT code relaxed it."], "by_quantity": ["birefringence: r²SCAN, of the electrons alone, at long wavelengths; in size", "refractive index: r²SCAN, of the electrons alone, at long wavelengths"], "the_first_calculation_in_general": "Perturbation theory gives the electronic permittivity and, except in most magnets, the Born charges. Where it can't take the ground state's functional, another stands in. Harmonic vibrations give the ions' part. Against measurements, r²SCAN's electronic permittivity was typically 5% off (HSE06's 2%), at worst 31% high or 66% low, and the top frequency 3%. Across 120 crystals, r²SCAN's static permittivity was typically 4% off below 20, and 21% above. Our DFT code gives the electrons' response and force constants. A repeat uses VASP. Our own scripts take slopes where runs give only forces or Berry phases, impose symmetry and sum rules, find the modes, and apply Gonze and Lee's formulas.", "caveats": ["VASP's response to a field is on a fixed k-mesh, and unlike our DFT code's has no test of its own error."]}, "notes": ["VASP calculated the response to a field from finite fields, and the vibrations at Γ from displacements in r²SCAN, for the crystal as our DFT code relaxed it.", "VASP's response to a field is on a fixed k-mesh, and unlike our DFT code's has no test of its own error. We set its finite fields up to 2.5 times as strong as those from which VASP warns of tunnelling."], "structure": {"cell": {"a": 5.512, "b": 5.722, "c": 9.659, "beta": 124.95}, "sites": [["Ca", "4e", 0.262, -0.0552, 0.7474], ["In", "2a", 0, 0, 0], ["Nb", "2d", 0.5, 0, 0.5], ["O", "4e", 0.1549, -0.0406, 0.2609], ["O", "4e", 0.2596, 0.1897, 0.5516], ["O", "4e", 0.3741, 0.7122, 0.5597]], "relaxed_in": "r²SCAN", "starting_structure": "a measured one from the Crystallography Open Database"}, "values": {"electronic_permittivity": 4.37, "static_permittivity": 26.7, "refractive_index": 2.091, "birefringence": 0.027, "lowest_optical_vibration_at_Γ_in_cm⁻¹": 97, "highest_vibration_at_Γ_without_the_longitudinal_shift_in_cm⁻¹": 777, "highest_vibration_at_Γ_with_the_longitudinal_shift_in_cm⁻¹": 777}, "notes_on_the_results": {"notes": ["Electronic permittivity ε∞, with the ions held: 4.42 along b, and from 4.31 to 4.39 in the plane of a and c, with a mean of 4.37. Well below the gap and above the vibrations, the mean gives a refractive index of 2.091, and the birefringence is 0.027.", "Born charges in e, as means over directions: Ca +2.43 (principal values +2.25, +2.38 and +2.65), In +3.95, Nb +6.66, O1 −2.58 (principal values −4.06, −1.99 and −1.67), O2 −2.56 (principal values −4.05, −1.88 and −1.76), O3 −2.59 (principal values −4.20, −1.82 and −1.75).", "Static permittivity, with the ions free and the cell held: 23.0 along b, and from 22.7 to 34.5 in the plane of a and c, with a mean of 26.7. Of the 22.4 that the ions add to the mean, 3.55 comes from the vibration at 104 cm⁻¹ (kinetic energy 39% O, 37% In and 18% Nb), 2.92 from that at 200 cm⁻¹ (50% O, 36% In and 12% Nb) and 2.31 from that at 145 cm⁻¹ (36% Ca, 34% In and 25% O). The polar vibrations' mean frequency, weighted by what each adds and taken over inverse squares, is 170 cm⁻¹.", "Optical vibrations at Γ, without the longitudinal shift, run from 97 to 777 cm⁻¹, and number 57. The lowest one's kinetic energy is 30% Nb, 29% O, 27% In and 13% Ca, and the highest one's 100% O. With the field that a long polar wave brings, the polar vibrations reach 735 cm⁻¹ at most, so the highest frequency is still the 777 of one that isn't polar."]}, "run_times": {"this_calculation": ["VASP, r²SCAN finite-field permittivity and Born charges with their ground state (20 atoms, 48 k-points): 98 min on 16 vCPUs (Intel Xeon).", "VASP, r²SCAN forces in one displaced cell for Γ phonons, 30 runs (20 atoms, 36 k-points): 2.1 to 6.1 min each on 16 vCPUs, summing to 1.9 h.", "Together these used 57 vCPU-hours."]}}